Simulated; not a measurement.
{"step": "CH3CH2CH3* → CH3CH2CH2* + H*", "face": "Ir(100)", "about": "Part of a network of reactions for the thermal atomic layer deposition of Ir on itself. The slab was cut from the crystal at rev-vdW-DF2's lattice (a = 3.859 Å), and is 7.7 Å thick, with its lowest 60% of atoms held. In rev-vdW-DF2 its surface energy is 22% above that of the lowest face that was tried, (111). In rev-vdW-DF2's tests of this slab with Cl, CO and an adatom, a finer k-mesh than the energies' moved an energy of adsorption by up to 0.009 eV (0.5%), a wider cell (where the site was the same) by 0.02 eV (0.9%), and more held layers by 0.06 eV (3.3%), where the percentages are of those energies' mean size. This face is as it was cut. A real clean Ir(100) takes on a denser, nearly hexagonal top layer, which many adsorbates undo, and which wasn't calculated.", "method": "Plane-wave PAW DFT in our DFT code. rev-vdW-DF2 made the structures and vibrations, from starts that learned potentials proposed, and r²SCAN+rVV10, optB88-vdW and RPBE are single points on those structures. optB88-vdW is close kin to rev-vdW-DF2, so their agreement shows little, and RPBE has no dispersion, so it binds large fragments too weakly. A star marks what is adsorbed. Each fragment is alone in its cell on a clean face, where a film that grows is crowded and rough. Energies are electronic, with no zero-point energy unless they say so. The slab is Ir80, with its lowest 48 atoms held, in a cell of 1.19 nm² by 25 Å, with a dipole correction. Its k-mesh is 2×2 shifted for structures and 3×3 shifted for energies, which are extrapolated from a Gaussian smearing of 0.2 eV. Each energy had a search for lower electronic states. rev-vdW-DF2's also tested for a magnet, and the other methods have spin only where it found one. Wavenumbers are with the slab held still, so by the reduced mass the stretch of a bond to one of its atoms is too low, by up to about half where that atom is much the lighter. Reactants and products are each at their lowest found, and apart, from runs that aren't among those timed here. Free molecules and solids were relaxed in rev-vdW-DF2 too, in cells and meshes of their own, and each method has one cutoff for them and the slab. Atoms count as bonded within 1.22 times the sum of their covalent radii plus 0.1 Å, and hollows of different stacking aren't told apart.", "search": "The learned potential PET-MAD began 18 scans and 40 guesses with the bonds half made, and refined the lowest, which it also tried at 24 other places. Another learned potential climbed from 32 copies of the lowest tops. DFT tried 3 of the lowest paths, and a lower one may exist. Moves between sites and conformers are taken to be faster than the step. One calculator jumped between all these structures, which is the likely cause of any warning on its trajectory's energy.", "known_errors": ["Against 15 barriers of small molecules on Ru, Rh, Ir and NiAl, derived from measurements (three are those of functionals that match molecular beams, one of them RPBE), the mean absolute error was 0.41 eV (46% of the mean size) in rev-vdW-DF2, 0.50 (55%) in r²SCAN+rVV10, 0.35 (39%) in optB88-vdW and 0.16 (18%) in RPBE. On average rev-vdW-DF2 put the 7 from the gas 0.56 eV (77%) too low, the 5 splittings on the surface 0.29 eV (31%) too low and the 3 recombinations 0.28 eV (22%) too high. In rev-vdW-DF2, 29 differences between them of over 0.2 eV (0.87 on average) were 58% off, and 86% had the right sign. So rev-vdW-DF2 missed our pass mark (0.2 eV and 25%, with differences under 50% off and 85% right in sign). RPBE met it. Trends between faces are barely tested. No measured case had a halogen, a precursor or a large ligand, or was on Mo or a silicide.", "A random 162 steps were searched again on PET-MAD alone, about three times as hard and from another seed. In rev-vdW-DF2 its top was over 0.1 eV lower (about 14% of a typical barrier) in 24, and that much higher in 11. Only 10 of the lower ones were converged saddles that lead to the products, and those were at most 0.5 eV lower.", "As a test of the program alone, VASP made r²SCAN+rVV10 single points on the same structures for 1099 steps of smaller fragments without spin. Its barriers differed from our DFT code's by a mean 0.004 eV (0.6% of their mean size), and by at most 0.03."], "outcome": "The top is a saddle that was converged on DFT's forces, with a negative curvature along its mode. DFT relaxations from its two sides gave the structures before and after it. Those could stop at 0.05 eV/Å, so either may be a shelf and no true minimum.", "top_above_the_reactants_eV": {"rev-vdW-DF2": 0.37, "r²SCAN+rVV10": 0.3, "optB88-vdW": 0.47, "RPBE": 0.61, "range": "0.31 eV, 71% of their mean size (0.17 eV without RPBE)"}, "top_above_the_free_molecule_eV": {"rev-vdW-DF2": -0.08, "r²SCAN+rVV10": -0.28, "optB88-vdW": -0.05, "RPBE": 0.82, "range": "1.10 eV, 358% of their mean size (0.23 eV without RPBE)", "signs": "differ, but only by RPBE's"}, "reaction_energy_eV": {"rev-vdW-DF2": -0.37, "r²SCAN+rVV10": -0.52, "optB88-vdW": -0.27, "RPBE": -0.09, "range": "0.43 eV, 138% of their mean size (0.25 eV without RPBE)", "signs": "agree"}, "rates": {"about": "By transition-state theory, at kT/h over the highest in free energy of the top and the two sides, with no tunnelling, diffusion or count of equivalent paths. Where two fragments meet, a constant is per site, and is to be multiplied by both coverages. The adsorbate's atoms vibrate harmonically on a rigid slab, with imaginary modes and those under 50 cm⁻¹ raised to that, which understates the entropy of what is loosely bound.", "°C": [200, 300, 400], "forward": {"rev-vdW-DF2_zero_point_change_to_the_top_eV": -0.11, "rev-vdW-DF2_prefactor_over_the_top_at_300_°C_per_s": "1.1e+12", "log10_rate_constant_per_s": {"rev-vdW-DF2": [9.3, 9.8, 10.1], "r²SCAN+rVV10": [10.0, 10.4, 10.7], "optB88-vdW": [8.3, 8.9, 9.4], "RPBE": [6.7, 7.6, 8.3], "range": [3.3, 2.8, 2.4], "range_without_RPBE": [1.7, 1.5, 1.3]}}, "backward": {"rev-vdW-DF2_zero_point_change_to_the_top_eV": 0.01, "rev-vdW-DF2_prefactor_over_the_top_at_300_°C_per_s": "1.3e+13", "log10_rate_constant_per_s": {"rev-vdW-DF2": [5.0, 6.5, 7.5], "r²SCAN+rVV10": [4.2, 5.8, 6.9], "optB88-vdW": [5.1, 6.6, 7.6], "RPBE": [5.4, 6.8, 7.8], "range": [1.2, 1.0, 0.9], "range_without_RPBE": [0.9, 0.8, 0.7]}}, "from_the_gas": {"about": "Of an ideal gas that is trapped at every collision, and then either leaves or takes this step, on 15 sites a nm².", "collisions_per_site_and_s_at_10_Pa": [12000.0, 11000.0, 10000.0], "log10_chance_per_collision": {"rev-vdW-DF2": [-1.4, -1.6, -1.7], "r²SCAN+rVV10": [-0.1, -0.2, -0.4], "optB88-vdW": [-1.7, -1.9, -2.0], "RPBE": [-10.9, -9.5, -8.5], "range": [10.8, 9.3, 8.1], "range_without_RPBE": [1.6, 1.7, 1.6]}}}, "in_rev-vdW-DF2": {"apart": {"CH3CH2CH3*": "no bond to the slab", "CH3CH2CH2*": "C to 1 Ir", "H*": "H to 2 Ir"}, "along_the_path": {"before": {"eV_against_the_top_on_the_structures_mesh": -0.36, "parting_C8–H11_Å": 1.11, "bonded": "no bond to the slab"}, "top": {"eV_against_the_top_on_the_structures_mesh": 0.0, "parting_C8–H11_Å": 1.48, "bonded": "C to 1 Ir; H to 1 Ir"}, "after": {"eV_against_the_top_on_the_structures_mesh": -0.65, "parting_C8–H11_Å": 2.7, "bonded": "C to 2 Ir; H to 1 Ir; H to 2 Ir"}}, "at_the_top": {"bonds_to_the_slab_Å": {"C8–Ir(s)": [2.32], "H11–Ir(s)": [1.72]}, "own_bonds_Å": {"C1–C5": 1.52, "C5–C8": 1.52}, "bader_charge_e": 0.07, "bader_charges_e": {"C1": 0.01, "C5": 0.06, "C8": -0.14}, "work_function_eV": {"clean": 5.81, "with_it": 5.14}, "d_band_centre_of_the_bonded_atoms_when_clean_eV": -2.02, "largest_move_of_a_slab_atom_Å": 0.11, "wavenumbers_cm-1": "862i 20 62 90 127 162 242 369 375 556 709 768 867 965 1007 1057 1124 1163 1234 1308 1358 1384 1389 1424 1435 1687 2825 2869 2910 2952 2967 2998 3013", "structure_Å": "C1 0.00 0.00 3.46; H2 0.60 -0.08 2.54; H3 0.40 0.84 4.05; H4 0.16 -0.93 4.04; C5 -1.47 0.20 3.14; H6 -1.86 -0.66 2.55; H7 -2.06 0.20 4.08; C8 -1.80 1.50 2.42; H9 -1.31 2.38 2.87; H10 -2.88 1.70 2.39; H11 -0.75 1.52 1.38; Ir(s) -1.91 1.51 0.11"}}, "notes": ["In RPBE the reactant lies above the free molecule at this structure, so that method's rates here mean little.", "No barrier was sought between the gas and its adsorbed state."], "run_times": ["a search for a fragment's poses with the learned potential PET-MAD (91 atoms): 458 s on 16 vCPUs (AMD EPYC).", "a search for a step's saddles with the learned potential PET-MAD (91 atoms): 751 s on 16 vCPUs (AMD EPYC).", "rev-vdW-DF2 search for a saddle and its ends in our DFT code, with the learned potential PET-MAD choosing the steps (91 atoms): 2,250 s on 16 vCPUs (Intel Xeon).", "rev-vdW-DF2 relaxation of a slab in our DFT code (80 atoms): 58 s on 16 vCPUs (Intel Xeon).", "rev-vdW-DF2 single point on a slab in our DFT code, with a search for lower electronic states, 3 runs (80 to 91 atoms): 29 to 641 s each on 16 vCPUs (AMD EPYC).", "r²SCAN+rVV10 single point on a slab in our DFT code, with a search for lower electronic states, 2 runs (80 to 91 atoms): 193 to 209 s each on 16 vCPUs (AMD EPYC).", "optB88-vdW single point on a slab in our DFT code, with a search for lower electronic states, 2 runs (80 to 91 atoms): 49 to 110 s each on 16 vCPUs (AMD EPYC, Intel Xeon).", "RPBE single point on a slab in our DFT code, with a search for lower electronic states, 2 runs (80 to 91 atoms): 55 to 56 s each on 16 vCPUs (AMD EPYC).", "searches for saddles and their ends with a learned potential, and not DFT (91 atoms): 19 s on one shared H100.", "rev-vdW-DF2 force constants of an adsorbate by finite differences in our DFT code, 2 runs (91 atoms): 536 to 949 s each on 16 vCPUs (AMD EPYC, Intel Xeon)."]}